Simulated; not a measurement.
{"series": "Monolayers with Pb on the site of an anion", "what_changes": "the host", "about": "These values are gathered from the members' own records, and the series may have further members that aren't given here. A pair of members is compared in the methods that have both. The methods disagree on it if two put it in opposite orders, each by more than any stated margin, and it's otherwise too close to tell if one is within that margin. Signs are counted likewise. A percentage is null where the mean size is within the margin. Agreement between methods doesn't show that they're right.", "quantities": [{"quantity": "the neutral defect's formation energy, with every element from its own phase, in eV", "methods_and_checks": ["Plane-wave DFT, of single defects or pairs in free-standing monolayers, in cells of 72 to 252 sites at Γ, with no spin–orbit coupling. Each charge's lowest shape and spin was searched for, and charged cells are corrected to a lone defect. HSE06, r²SCAN+rVV10 and rev-vdW-DF2 are relaxed on their own lattices. The screened hybrid, whose exact exchange follows the sheet's screening, is a single point on HSE06's structure. X_Y is X on a site of Y, v a vacancy, ad an adatom and i an interstitial. The levels missed their lab check, by about 15% of the gap against 12 that were measured on substrates, and ordered those no better than chance. HSE06's type of doping was right in 24 of 26 cases. No formation energy was checked against a measurement."], "members": [{"member": "Pb_S in MoS₂", "HSE06": 2.64, "r²SCAN+rVV10": 2.68, "rev-vdW-DF2": 2.72}, {"member": "Pb_S in WS₂", "HSE06": 3.27, "r²SCAN+rVV10": 3.24, "rev-vdW-DF2": 3.21}, {"member": "Pb_Se in WSe₂", "HSE06": 3.06, "r²SCAN+rVV10": 2.98, "rev-vdW-DF2": 2.9}, {"member": "Pb_Se in MoSe₂", "HSE06": 2.55, "r²SCAN+rVV10": 2.55, "rev-vdW-DF2": 2.54}, {"member": "Pb_Te in MoTe₂", "HSE06": 2.06, "r²SCAN+rVV10": 2.04, "rev-vdW-DF2": 2.05}, {"member": "Pb_N in h-BN", "note": "The defect bends or strains the whole cell, so its energies depend on the cell's size, and a substrate would change them.", "HSE06": 8.85, "r²SCAN+rVV10": 8.87, "rev-vdW-DF2": 8.6}, {"member": "Pb_Se in InSe", "HSE06": 3.06, "r²SCAN+rVV10": 3.02, "rev-vdW-DF2": 2.6}, {"member": "Pb_S in HfS₂", "note": "A carrier spreads over the cell, so this value depends on the cell's size. In r²SCAN+rVV10 it moves by +0.19 eV from Γ to the zone's boundary.", "HSE06": 4.32, "r²SCAN+rVV10": 4.11, "rev-vdW-DF2": 3.48}, {"member": "Pb_Se in PtSe₂", "HSE06": 1.45, "r²SCAN+rVV10": 1.33, "rev-vdW-DF2": 1.26}, {"member": "Pb_S in SnS₂", "HSE06": 1.7, "r²SCAN+rVV10": 1.91, "rev-vdW-DF2": 1.28}], "agreement": {"margin": 0.1, "all methods": {"on_each_member's_sign": {"agree": 10, "disagree": 0}, "on_each_pair's_order": {"agree": 40, "disagree": 1, "too_close_to_tell": 4}}, "r²SCAN+rVV10 against HSE06": {"on_each_member's_sign": {"agree": 10, "disagree": 0}, "on_each_pair's_order": {"agree": 43, "disagree": 0, "too_close_to_tell": 2}, "mean_difference": -0.023, "mean_absolute_difference_as_percent_of_the_mean_size": 2.3, "mean_absolute_difference_in_changes_between_members_as_percent_of_their_mean_size": 6.0}, "rev-vdW-DF2 against HSE06": {"on_each_member's_sign": {"agree": 10, "disagree": 0}, "on_each_pair's_order": {"agree": 40, "disagree": 1, "too_close_to_tell": 4}, "mean_difference": -0.232, "mean_absolute_difference_as_percent_of_the_mean_size": 7.5, "mean_absolute_difference_in_changes_between_members_as_percent_of_their_mean_size": 15.1}}}, {"quantity": "the (+1/0) level, in eV above the middle of each method's own gap", "methods_and_checks": ["Plane-wave DFT, of single defects or pairs in free-standing monolayers, in cells of 72 to 252 sites at Γ, with no spin–orbit coupling. Each charge's lowest shape and spin was searched for, and charged cells are corrected to a lone defect. HSE06, r²SCAN+rVV10 and rev-vdW-DF2 are relaxed on their own lattices. The screened hybrid, whose exact exchange follows the sheet's screening, is a single point on HSE06's structure. X_Y is X on a site of Y, v a vacancy, ad an adatom and i an interstitial. The levels missed their lab check, by about 15% of the gap against 12 that were measured on substrates, and ordered those no better than chance. HSE06's type of doping was right in 24 of 26 cases. No formation energy was checked against a measurement."], "members": [{"member": "Pb_S in MoS₂", "note": "HSE06's gap is 2.22 eV.", "HSE06": -0.63, "screened hybrid": -0.59, "r²SCAN+rVV10": -0.61, "rev-vdW-DF2": -0.55}, {"member": "Pb_S in WS₂", "note": "HSE06's gap is 2.36 eV.", "HSE06": -0.7, "screened hybrid": -0.69, "r²SCAN+rVV10": -0.68, "rev-vdW-DF2": -0.64}, {"member": "Pb_Se in WSe₂", "note": "HSE06's gap is 2.08 eV.", "HSE06": -0.75, "screened hybrid": -0.73, "r²SCAN+rVV10": -0.71, "rev-vdW-DF2": -0.65}, {"member": "Pb_Se in MoSe₂", "note": "HSE06's gap is 1.98 eV.", "HSE06": -0.71, "screened hybrid": -0.66, "r²SCAN+rVV10": -0.65, "rev-vdW-DF2": -0.59}, {"member": "Pb_Te in MoTe₂", "note": "HSE06's gap is 1.57 eV.", "HSE06": -0.65, "screened hybrid": -0.59, "r²SCAN+rVV10": -0.59, "rev-vdW-DF2": -0.48}, {"member": "Pb_N in h-BN", "note": "HSE06's gap is 5.67 eV.", "HSE06": -1.2, "screened hybrid": -1.14, "r²SCAN+rVV10": -1.55, "rev-vdW-DF2": -1.23}, {"member": "Pb_Se in InSe", "note": "HSE06's gap is 2.27 eV.", "HSE06": -0.54, "screened hybrid": -0.57, "r²SCAN+rVV10": -0.59, "rev-vdW-DF2": -0.45}, {"member": "Pb_S in HfS₂", "note": "HSE06's gap is 2.18 eV. A carrier spreads over the cell, so this is a shallow, band-like level whose depth is mostly set by the cell's size, above all in the screened hybrid. In r²SCAN+rVV10 it moves by +0.04 eV from Γ to the zone's boundary.", "HSE06": 0.83, "screened hybrid": 0.86, "r²SCAN+rVV10": 0.59, "rev-vdW-DF2": 0.4}, {"member": "Pb_Se in PtSe₂", "note": "HSE06's gap is 1.98 eV.", "HSE06": -0.58, "screened hybrid": -0.54, "r²SCAN+rVV10": -0.51, "rev-vdW-DF2": -0.41}, {"member": "Pb_S in SnS₂", "note": "HSE06's gap is 2.52 eV. At the charge +1 the same atoms were 0.3 eV lower as another defect, in r²SCAN+rVV10's rough search, though against the neutral state the counted one then gained most of that in the main cell.", "HSE06": 0.07, "screened hybrid": 0.1, "r²SCAN+rVV10": 0.05, "rev-vdW-DF2": -0.07}], "agreement": {"margin": 0.1, "all methods": {"on_each_member's_sign": {"agree": 9, "disagree": 0, "too_close_to_tell": 1}, "on_each_pair's_order": {"agree": 28, "disagree": 0, "too_close_to_tell": 17}}, "screened hybrid against HSE06": {"on_each_member's_sign": {"agree": 9, "disagree": 0, "too_close_to_tell": 1}, "on_each_pair's_order": {"agree": 30, "disagree": 0, "too_close_to_tell": 15}, "mean_difference": 0.031, "mean_absolute_difference_as_percent_of_the_mean_size": 5.6, "mean_absolute_difference_in_changes_between_members_as_percent_of_their_mean_size": 5.3}, "r²SCAN+rVV10 against HSE06": {"on_each_member's_sign": {"agree": 9, "disagree": 0, "too_close_to_tell": 1}, "on_each_pair's_order": {"agree": 28, "disagree": 0, "too_close_to_tell": 17}, "mean_difference": -0.039, "mean_absolute_difference_as_percent_of_the_mean_size": 14.0, "mean_absolute_difference_in_changes_between_members_as_percent_of_their_mean_size": 26.2}, "rev-vdW-DF2 against HSE06": {"on_each_member's_sign": {"agree": 9, "disagree": 0, "too_close_to_tell": 1}, "on_each_pair's_order": {"agree": 30, "disagree": 0, "too_close_to_tell": 15}, "mean_difference": 0.019, "mean_absolute_difference_as_percent_of_the_mean_size": 20.9, "mean_absolute_difference_in_changes_between_members_as_percent_of_their_mean_size": 33.5}}}, {"quantity": "the (0/-1) level, in eV above the middle of each method's own gap", "methods_and_checks": ["Plane-wave DFT, of single defects or pairs in free-standing monolayers, in cells of 72 to 252 sites at Γ, with no spin–orbit coupling. Each charge's lowest shape and spin was searched for, and charged cells are corrected to a lone defect. HSE06, r²SCAN+rVV10 and rev-vdW-DF2 are relaxed on their own lattices. The screened hybrid, whose exact exchange follows the sheet's screening, is a single point on HSE06's structure. X_Y is X on a site of Y, v a vacancy, ad an adatom and i an interstitial. The levels missed their lab check, by about 15% of the gap against 12 that were measured on substrates, and ordered those no better than chance. HSE06's type of doping was right in 24 of 26 cases. No formation energy was checked against a measurement."], "members": [{"member": "Pb_S in MoS₂", "note": "HSE06's gap is 2.22 eV.", "HSE06": 0.63, "screened hybrid": 0.65, "r²SCAN+rVV10": 0.57, "rev-vdW-DF2": 0.5}, {"member": "Pb_S in WS₂", "note": "HSE06's gap is 2.36 eV.", "HSE06": 0.55, "screened hybrid": 0.56, "r²SCAN+rVV10": 0.53, "rev-vdW-DF2": 0.46}, {"member": "Pb_Se in WSe₂", "note": "HSE06's gap is 2.08 eV.", "HSE06": 0.36, "screened hybrid": 0.39, "r²SCAN+rVV10": 0.36, "rev-vdW-DF2": 0.3}, {"member": "Pb_Se in MoSe₂", "note": "HSE06's gap is 1.98 eV.", "HSE06": 0.44, "screened hybrid": 0.47, "r²SCAN+rVV10": 0.42, "rev-vdW-DF2": 0.34}, {"member": "Pb_Te in MoTe₂", "note": "HSE06's gap is 1.57 eV.", "HSE06": 0.27, "screened hybrid": 0.3, "r²SCAN+rVV10": 0.26, "rev-vdW-DF2": 0.21}, {"member": "Pb_N in h-BN", "note": "HSE06's gap is 5.67 eV.", "HSE06": 1.14, "screened hybrid": 1.37, "r²SCAN+rVV10": 0.87, "rev-vdW-DF2": 0.99}, {"member": "Pb_Se in InSe", "note": "HSE06's gap is 2.27 eV.", "HSE06": 0.48, "screened hybrid": 0.4, "r²SCAN+rVV10": 0.42, "rev-vdW-DF2": 0.57}, {"member": "Pb_S in HfS₂", "note": "No such level was found in or near the gap."}, {"member": "Pb_Se in PtSe₂", "note": "HSE06's gap is 1.98 eV.", "HSE06": 0.35, "screened hybrid": 0.42, "r²SCAN+rVV10": 0.42, "rev-vdW-DF2": 0.43}, {"member": "Pb_S in SnS₂", "note": "HSE06's gap is 2.52 eV.", "HSE06": 1.29, "screened hybrid": 1.26, "r²SCAN+rVV10": 1.15, "rev-vdW-DF2": 1.03}], "agreement": {"margin": 0.1, "all methods": {"on_each_member's_sign": {"agree": 9, "disagree": 0}, "on_each_pair's_order": {"agree": 20, "disagree": 2, "too_close_to_tell": 14}}, "screened hybrid against HSE06": {"on_each_member's_sign": {"agree": 9, "disagree": 0}, "on_each_pair's_order": {"agree": 23, "disagree": 1, "too_close_to_tell": 12}, "mean_difference": 0.0344, "mean_absolute_difference_as_percent_of_the_mean_size": 9.6, "mean_absolute_difference_in_changes_between_members_as_percent_of_their_mean_size": 22.4}, "r²SCAN+rVV10 against HSE06": {"on_each_member's_sign": {"agree": 9, "disagree": 0}, "on_each_pair's_order": {"agree": 26, "disagree": 0, "too_close_to_tell": 10}, "mean_difference": -0.0567, "mean_absolute_difference_as_percent_of_the_mean_size": 11.8, "mean_absolute_difference_in_changes_between_members_as_percent_of_their_mean_size": 27.0}, "rev-vdW-DF2 against HSE06": {"on_each_member's_sign": {"agree": 9, "disagree": 0}, "on_each_pair's_order": {"agree": 24, "disagree": 0, "too_close_to_tell": 12}, "mean_difference": -0.0756, "mean_absolute_difference_as_percent_of_the_mean_size": 18.5, "mean_absolute_difference_in_changes_between_members_as_percent_of_their_mean_size": 32.0}}}]}